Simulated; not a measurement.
{"formula": "Sr2(CN2)Cl2", "space_group": "C2/m", "property": "phonon spectrum", "method": {"name": "harmonic phonons by finite displacements in r²SCAN", "program": "The DFT code for the forces and phonopy 4.13 for the interpolation, with our own scripts for the force constants and sums", "known_error": "In our tests of r²SCAN on insulators without moments, the highest optical frequency at Γ, without any longitudinal shift, was typically 1.3% from the measured one (91 crystals) and the entropy at 298 K 1.2% (62), with nine in ten within about 6 and 4%, but one soft polar mode was 30% too low."}, "notes": ["The force constants are from frozen waves at 14 distinct wavevectors, on a superlattice that is at least 16 Å across.", "The LO–TO splitting is from Born charges and ε∞ found by perturbation theory with r²SCAN.", "The optical frequencies at Γ are without the shift of the longitudinal modes.", "The sums over the modes are given whether or not the crystal survives to each temperature, and leave out anharmonicity and thermal expansion.", "An instability between the calculated wavevectors could be missed, as could a weak one to a uniform strain.", "The Debye temperature is that of a Debye spectrum with the same mean frequency, and can lie far from the usual one, which rests on the sound waves.", "The dispersion's lines are in the reciprocal axes of the conventional cell, and run from Γ up to the wave that doubles the primitive cell. A point with * is interpolated, which is least sure for the lowest branches, and can make a real mode imaginary. At ζ = 0 the longitudinal modes have their shift for that direction.", "Wavevectors q are in the reciprocal axes of the conventional cell.", "The remaining notes are on the crystal's structure and ground state.", "The gap in r²SCAN is typically 20 to 30% too narrow, by our tests."], "structure": {"cell": {"a": 9.655, "b": 4.267, "c": 7.275, "beta": 97.98}, "sites": [["Sr", "4i", 0.3179, 0, 0.2284], ["C", "2a", 0, 0, 0], ["N", "4i", 0.1151, 0, 0.946], ["Cl", "4i", 0.37, 0, 0.6488]], "relaxed_in": "r²SCAN", "starting_structure": "a measured one from the Crystallography Open Database"}, "values": {"has_imaginary_modes": false, "highest_frequency_cm-1": 2113, "optical_frequencies_at_gamma_cm-1": [91, 93, 134, 142, 149, 162, 168, 170, 191, 212, 233, 257, 271, 283, 677, 678, 1302, 2038], "highest_longitudinal_frequency_at_gamma_cm-1": 2113, "frequencies_at_zone_boundary_cm-1": {"q = (0, 0, 1/2)": [38, 55, 73, 80, 89, 107, 137, 142, 167, 169, 192, 213, 215, 233, 271, 283, 297, 678, 682, 1302, 2046], "q = (1, 0, 0)": [52, 77, 92, 120, 124, 126, 135, 140, 142, 156, 175, 190, 227, 246, 250, 269, 299, 675, 678, 1301, 2113], "q = (1, 0, 1/2)": [66, 78, 80, 88, 118, 121, 136, 143, 158, 169, 183, 196, 223, 246, 247, 269, 297, 675, 678, 1301, 2107], "q = (1/2, 1/2, 1/2)": [70, 83, 88, 99, 123, 130, 144, 154, 168, 170, 177, 187, 215, 222, 261, 270, 314, 674, 683, 1301, 2046], "q = (1/2, 1/2, 0)": [79, 81, 102, 112, 122, 135, 140, 147, 160, 165, 180, 180, 216, 222, 261, 275, 313, 674, 684, 1301, 2046]}, "dispersion_cm-1": {"(ζ, 0, 0)": {"ζ = 0": [0, 0, 0, 91, 93, 134, 142, 150, 162, 170, 182, 191, 233, 257, 271, 283, 288, 678, 678, 1302, 2104], "ζ = 1/4*": [19, 26, 48, 91, 99, 133, 142, 148, 157, 166, 184, 191, 234, 247, 275, 282, 288, 678, 678, 1302, 2106], "ζ = 1/2": [35, 50, 89, 92, 112, 129, 142, 142, 150, 157, 182, 191, 236, 238, 269, 278, 294, 677, 678, 1301, 2109], "ζ = 3/4*": [47, 69, 92, 114, 125, 130, 132, 141, 144, 150, 178, 190, 230, 244, 257, 272, 298, 676, 678, 1301, 2112], "ζ = 1": [52, 77, 92, 120, 124, 126, 135, 140, 142, 156, 175, 190, 227, 246, 250, 269, 299, 675, 678, 1301, 2113]}, "(0, ζ, 0)": {"ζ = 0": [0, 0, 0, 91, 93, 142, 149, 157, 162, 168, 170, 191, 212, 257, 271, 283, 301, 677, 684, 1302, 2038], "ζ = 1/4*": [40, 49, 82, 89, 117, 137, 144, 156, 157, 165, 180, 189, 214, 239, 263, 293, 300, 675, 685, 1301, 2034], "ζ = 1/2": [78, 91, 95, 116, 127, 131, 136, 146, 150, 172, 177, 189, 215, 225, 246, 288, 309, 674, 684, 1301, 2045], "ζ = 3/4*": [84, 86, 117, 117, 123, 124, 128, 141, 145, 159, 177, 186, 221, 235, 245, 294, 296, 675, 681, 1300, 2086], "ζ = 1": [52, 77, 92, 120, 124, 126, 135, 140, 142, 156, 175, 190, 227, 246, 250, 269, 299, 675, 678, 1301, 2113]}, "(0, 0, ζ)": {"ζ = 0": [0, 0, 0, 91, 93, 134, 142, 162, 166, 170, 191, 197, 213, 233, 271, 283, 298, 678, 682, 1302, 2046], "ζ = 1/8*": [13, 17, 25, 90, 92, 134, 142, 154, 167, 170, 192, 201, 213, 232, 271, 283, 298, 678, 682, 1302, 2046], "ζ = 1/4*": [25, 33, 50, 86, 87, 135, 139, 142, 167, 169, 192, 207, 214, 232, 271, 283, 298, 678, 682, 1302, 2046], "ζ = 3/8*": [35, 48, 72, 81, 82, 120, 136, 142, 167, 169, 192, 212, 215, 232, 271, 283, 297, 678, 682, 1302, 2046], "ζ = 1/2": [38, 55, 73, 80, 89, 107, 137, 142, 167, 169, 192, 213, 215, 233, 271, 283, 297, 678, 682, 1302, 2046]}}, "density_of_states": {"bin_width_cm-1": 200, "percent_of_modes": [57, 24, 0, 10, 0, 0, 5, 0, 0, 0, 5]}, "mean_frequency_cm-1": 360, "mean_frequency_by_element_cm-1": {"Sr": 123, "C": 859, "N": 559, "Cl": 149}, "debye_temperature_of_the_mean_frequency_K": 691, "widest_gap_cm-1": 732, "branch_groups": [{"branches": 17, "range_cm-1": [0, 314], "kinetic_energy_percent": {"Cl": 35, "Sr": 35, "N": 24}}, {"branches": 2, "range_cm-1": [674, 685], "kinetic_energy_percent": {"C": 66, "N": 34}}, {"branches": 1, "range_cm-1": [1300, 1302], "kinetic_energy_percent": {"N": 100}}, {"branches": 1, "range_cm-1": [2034, 2113], "kinetic_energy_percent": {"C": 71, "N": 29}}], "zero_point_energy_meV_per_atom": 67.0, "vibrational_free_energy_meV_per_atom": {"50 K": 67, "100 K": 63, "200 K": 48, "298 K": 24, "600 K": -89, "1000 K": -292}, "vibrational_entropy_J_per_K_mol_atoms": {"50 K": 2.7, "100 K": 9.2, "200 K": 20.0, "298 K": 27.7, "600 K": 42.7, "1000 K": 54.5}, "isochoric_heat_capacity_J_per_K_mol_atoms": {"50 K": 5.8, "100 K": 12.8, "200 K": 18.1, "298 K": 20.1, "600 K": 22.6, "1000 K": 23.8}, "isochoric_specific_heat_at_298_K_J_per_g_K": 0.492, "mean_on_site_force_constant_N_per_m": {"Sr": 93, "C": 868, "N": 482, "Cl": 50}, "rms_displacement_along_one_axis_at_298_K_Å": {"Sr": 0.104, "C": 0.099, "N": 0.11, "Cl": 0.121}, "rms_displacement_along_one_axis_at_0_K_Å": {"Sr": 0.044, "C": 0.059, "N": 0.064, "Cl": 0.06}, "rms_displacement_by_axis_at_298_K_Å": {"Sr": {"a": 0.103, "b": 0.104, "c": 0.105}, "C": {"a": 0.091, "b": 0.103, "c": 0.103}, "N": {"a": 0.094, "b": 0.119, "c": 0.116}, "Cl": {"a": 0.109, "b": 0.134, "c": 0.118}}}, "ground_state": {"method": "r²SCAN", "program": "dft", "energy_above_hull_meV_per_atom": 0, "magnetic_order": "none"}, "notes_on_the_results": {"notes": ["The zone's boundary is listed only where a wave doubles the cell. The softest mode there has 68% of its kinetic energy on Sr, 17% on Cl and 11% on N, and moves the atoms mostly along b."]}, "run_times": {"this_property": ["r²SCAN single point, 65 runs: from 10 s (7 atoms, 96 k-points) to 26 s (14 atoms, 48 k-points) on 4 vCPUs (AMD EPYC), summing to 21 min.", "r²SCAN single point, 70 runs (28 atoms, 24 k-points): 10 to 19 s each on 16 vCPUs (AMD EPYC), summing to 18 min.", "r²SCAN DFPT permittivity and Born charges with their ground state (7 atoms, 72 k-points, further k-points of its own for the field's response): 8 s on 16 vCPUs (AMD EPYC).", "phonopy, phonon spectrum and thermal properties from given force constants (7 atoms): 3 s on 4 vCPUs (AMD EPYC).", "phonopy, phonon density of states from given force constants (7 atoms): 3 s on 4 vCPUs (AMD EPYC).", "phonopy, phonon dispersion from given force constants (7 atoms): 2 s on 4 vCPUs (AMD EPYC).", "Together these used 6.1 vCPU-hours."]}}